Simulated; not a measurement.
{"formula": "SrNb2F11", "space_group": "Ibam", "property": "magnetic moments under pressure", "method": {"name": "r²SCAN, from cells of slightly less and more volume with the shape and atoms relaxed, at 0 K", "program": "dft", "known_error": "In our tests of r²SCAN on three strongly magnetic metals, the net moment's fall with pressure was within 12% of the measured one in two of them, but three times too small in YFe₂, and in 29 crystals whose d ln m/d ln V was 1 or more, another meta-GGA found no magnetic order in half, and typically differed by a factor of two in the rest."}, "notes": ["The remaining notes are on the crystal's structure and ground state.", "Without a U, r²SCAN can turn an insulating oxide or halide with moments into a metal.", "r²SCAN can give a metal moments that are too large, or that the real one lacks, and can choose the wrong order."], "caution": "Some of these results are doubtful; see the notes after them.", "structure": {"cell": {"a": 7.682, "b": 10.006, "c": 11.189}, "sites": [["Sr", "4a", 0, 0, 0.25], ["Nb", "8j", 0.1315, 0.3202, 0], ["F", "4d", 0.5, 0, 0], ["F", "8j", 0.135, 0.7166, 0], ["F", "16k", 0.0971, 0.1926, 0.1284], ["F", "16k", 0.2445, 0.0764, 0.3801]], "relaxed_in": "r²SCAN", "starting_structure": "a calculated one from the Alexandria database"}, "values": {"log_moment_slope_with_log_volume": 0.03, "hydrostatic_bulk_modulus_GPa": 56.0}, "ground_state": {"method": "r²SCAN", "program": "dft", "energy_above_hull_meV_per_atom": 29, "magnetic_order": "ferromagnetic", "kind_of_order_is_decided_in_this_method": false}, "notes_on_the_results": {"notes": ["With 2% less and more volume (steps of 0.02 in ln V), and the shape and atoms relaxed, in the same magnetic order, the pressure changes by +1.17 and −1.07 GPa, which is a bulk modulus of 56.0 GPa. Each 1% of volume changes a by 0.15%, b by 0.12% and c by 0.73%.", "The integral of the spin density's size, which is 0.08 μB per atom, changes by −0.06% when squeezed and by +0.06% when stretched, so d ln m/d ln V is 0.03. The net moment doesn't change.", "Its elastic constants didn't settle whether the structure is mechanically stable, and these results are for it with its symmetry kept.", "The remaining notes are on the crystal's structure and ground state.", "The magnetic order is undecided, since the lowest states are too close to rank with confidence."]}, "run_times": {"this_property": ["r²SCAN relaxation in a fixed cell, 6 runs (28 atoms, 256 k-points, spin-polarised): from 48 s (1 step) to 99 s (5 steps) on 16 vCPUs (AMD EPYC), summing to 7.8 min."]}}